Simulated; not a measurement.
{"formula": "SrBi2O6", "space_group": "P-31m", "property": "the band gap in LAK, TASK, mTASK or HLE17, semilocal stand-ins for a hybrid", "method": {"name": "a meta-GGA made for gaps, starting from the crystal as relaxed in r²SCAN", "program": "VASP 6.6.1", "settings": {"functional": "HLE17"}, "run_in": "HLE17", "in_general": "Each meta-GGA is self-consistent on the ground state's structure and magnetic order, without spin–orbit coupling. In our tests against measured gaps, mean errors for s–p semiconductors and wide-gap insulators were: TASK +0.1 and −0.5 eV, mTASK +0.4 and +0.5, LAK −0.2 and −2.4, HLE17 −0.3 and −1.7, and r²SCAN −0.6 and −2.5. All were low for oxides with empty d shells, and TASK averaged −0.7 in oxides and fluorides. VASP gives the levels, and our own scripts find the band edges. Any check in GPAW calls Libxc through a wrapper of our own for LAK and HLE17, and makes some of its PAW files afresh.", "caveats": ["HLE17's authors scaled its exchange and correlation empirically, partly to match semiconductors' measured band gaps, and this crystal may have been among those used."]}, "values": {"band_gap_in_HLE17_in_eV": 1.69, "excess_of_the_least_direct_gap_over_the_band_gap_in_HLE17_in_eV": 0.25}, "structure": {"cell": {"a": 5.571, "c": 5.369}, "sites": [["Sr", "1a", 0, 0, 0], ["Bi", "2d", "1/3", "2/3", 0.5], ["O", "6k", 0.3706, 0, 0.2831]], "relaxed_in": "r²SCAN", "starting_structure": "a measured one from the Crystallography Open Database"}, "notes_on_the_results": {"notes": ["Band gap in HLE17, by VASP, on the structure that r²SCAN gave: 1.69 eV, indirect, from a point near k = (0.34, 0.33, 0.25) to Γ. The least direct gap is 1.94 eV, at Γ. Here k is in the reciprocal axes of the conventional cell.", "Band gap in r²SCAN itself, by our DFT code in the ground state: 1.77 eV, indirect, from a point near k = (0.33, 0.33, 0.24) to Γ."]}, "run_times": {"this_calculation": ["VASP, HLE17 ground state and band-edge search (9 atoms, 80 k-points): 2.9 min on 16 vCPUs (AMD EPYC)."]}}